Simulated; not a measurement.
{"formula": "Nb2Ir2In", "space_group": "P4/mbm", "property": "relaxed structure and formation energy", "method": {"name": "r²SCAN", "program": "dft", "known_error": "On alloys and other crystals with few anions or none in our tests, it missed measured formation enthalpies by 0.05 eV per atom and volumes by 1.5% on average. Its competing phases and elements may have used any of our builds. Put on one zero, their energies agreed within 0.13 meV per atom in nine of ten, but about one magnetic run in fifty ended in another state."}, "notes": ["A learned potential took the relaxation's first steps, and DFT finished it. No distortion of lower symmetry was looked for, except any that an order of spins or orbitals brings, so the crystal may be unstable against one.", "The values with spin–orbit coupling rest on a further run, with no atom moved. All the others leave it out.", "The hull is built from a list of measured and predicted phases of these elements, in the same method. Most of those were relaxed by a learned potential and then loosely by DFT, which in a few left the potential's cell as it was.", "In our tests the cohesive energies of 22 transition metals missed by 0.4 eV per atom on average, and a compound carries its elements' errors in proportion.", "The states at the Fermi level are averaged over about 0.1 eV.", "The formation energy is relative to bcc Nb, fcc Ir and tetragonal In.", "Our list of phases has no other structure of this formula, so none was compared."], "values": {"formation_energy_eV_per_atom": -0.48, "energy_above_hull_meV_per_atom": 11, "cohesive_energy_eV_per_atom": 6.38, "band_gap_eV": 0.0, "states_at_fermi_level_per_eV_per_atom": 0.51, "unenhanced_sommerfeld_coefficient_mJ_per_K2_per_mol_of_atoms": 1.19, "density_g_per_cm3": 13.02, "volume_Å3_per_atom": 17.47, "magnetic_order": "none", "formation_energy_with_spin_orbit_eV_per_atom": -0.475, "band_gap_with_spin_orbit_eV": 0.0, "states_at_fermi_level_with_spin_orbit_per_eV_per_atom": 0.53, "dimensions_of_bonding": 3, "is_polar": false, "nearest_neighbours_Å": {"Nb–Ir": 2.7, "In–In": 2.94}, "neighbours": {"Nb": "6 Ir (2 at 2.70 and 4 at 2.71 Å), 2 Nb at 2.94 Å and 4 In at 3.24 Å", "Ir": "6 Nb (2 at 2.70 and 4 at 2.71 Å), 3 Ir (1 at 2.81 and 2 at 2.94 Å) and 2 In at 3.03 Å", "In": "2 In at 2.94 Å, 4 Ir at 3.03 Å and 8 Nb at 3.24 Å"}, "lowest_mixture_of_other_formulas": [{"formula": "NbIr", "space_group": "Cmcm", "share_of_atoms": 0.6, "formation_energy_eV_per_atom": -0.59}, {"formula": "IrIn3", "space_group": "Pnma", "share_of_atoms": 0.267, "formation_energy_eV_per_atom": -0.269, "structure_is_from": "the Materials Project"}, {"formula": "Nb3Ir", "space_group": "Pm-3n", "share_of_atoms": 0.133, "formation_energy_eV_per_atom": -0.487, "structure_is_from": "the Materials Project"}], "energy_above_that_mixture_meV_per_atom": 11}, "structure": {"cell": {"a": 7.711, "c": 2.938}, "sites": [["Nb", "4g", 0.1637, 0.6637, 0], ["Ir", "4h", 0.3711, 0.8711, 0.5], ["In", "2b", 0, 0, 0.5]], "relaxed_in": "r²SCAN", "before_relaxation": {"source": "a calculated one from the Alexandria database", "space_group": "P4/mbm", "cell": {"a": 7.764, "c": 2.958}, "sites": [["Nb", "4g", 0.164, 0.664, 0], ["Ir", "4h", 0.3714, 0.8714, 0.5], ["In", "2b", 0, 0, 0.5]]}}, "notes_on_the_results": {"notes": ["No lower state came from starting with parallel or opposed spins."]}, "run_times": {"relaxation_and_ground_state": ["The learned potential PET-MAD, first guess at the structure, which DFT may not use (10 atoms): 14 s on 4 vCPUs (AMD EPYC).", "r²SCAN single point, 10 runs: from 8 s (10 atoms, 192 k-points, light settings) to 36 s (20 atoms, 96 k-points, spin-polarised, light settings) on 4 vCPUs, summing to 3.1 min.", "r²SCAN single point (20 atoms, 96 k-points, spin-polarised, light settings): 15 s on 16 vCPUs (AMD EPYC).", "r²SCAN relaxation (10 atoms, 224 k-points, 5 steps): 17 s on 4 vCPUs (Intel Xeon).", "r²SCAN single point with band energies (10 atoms, 252 k-points, bands at 148 k-points): 11 s on 16 vCPUs (AMD EPYC).", "r²SCAN single point with density of states (10 atoms, 108 k-points, 864-point k-mesh for the density of states): 19 s on 4 vCPUs (AMD EPYC).", "r²SCAN+SOC single point with density of states (10 atoms, 108 k-points, 864-point k-mesh for the density of states): 22 s on 16 vCPUs (AMD EPYC).", "Together these used 29 vCPU-minutes."]}}